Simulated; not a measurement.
{"formula": "Ca2Ag7Al3", "space_group": "P2/m", "property": "relaxed structure and formation energy", "method": {"name": "r²SCAN", "program": "dft", "known_error": "On alloys and other crystals with few anions or none in our tests, it missed measured formation enthalpies by 0.05 eV per atom and volumes by 1.5% on average. Its competing phases and elements may have used any of our builds. Put on one zero, their energies agreed within 0.13 meV per atom in nine of ten, but about one magnetic run in fifty ended in another state."}, "notes": ["A learned potential took the relaxation's first steps, and DFT finished it. No distortion of lower symmetry was looked for, except any that an order of spins or orbitals brings, so the crystal may be unstable against one.", "The hull is built from a list of measured and predicted phases of these elements, in the same method. Most of those were relaxed by a learned potential and then loosely by DFT, which in a few left the potential's cell as it was.", "In our tests the cohesive energies of 22 transition metals missed by 0.4 eV per atom on average, and a compound carries its elements' errors in proportion.", "The states at the Fermi level are averaged over about 0.1 eV.", "A label such as Ag1 counts that element's sites, in the structure's order.", "The formation energy is relative to fcc Ca, fcc Ag and fcc Al.", "Our list of phases has no other structure of this formula, so none was compared."], "values": {"formation_energy_eV_per_atom": -0.247, "energy_above_hull_meV_per_atom": 1, "cohesive_energy_eV_per_atom": 3.17, "band_gap_eV": 0.0, "states_at_fermi_level_per_eV_per_atom": 0.41, "unenhanced_sommerfeld_coefficient_mJ_per_K2_per_mol_of_atoms": 0.96, "density_g_per_cm3": 6.4, "volume_Å3_per_atom": 19.82, "magnetic_order": "none", "dimensions_of_bonding": 3, "is_polar": false, "nearest_neighbours_Å": {"Ag–Al": 2.67, "Ca–Ag": 3.13}, "neighbours": {"Ca": "12 Ag at 3.13 to 3.55 Å and 6 Al (2 at 3.55, 2 at 3.58 and 2 at 3.67 Å)", "Ag1 and Ag2": "2 Al at 2.71 to 2.75 Å, 6 Ag at 2.81 to 2.82 Å and 4 Ca at 3.52 to 3.55 Å [distorted icosahedron]", "Ag3": "4 Al (2 at 2.74 and 2 at 2.82 Å), 4 Ag at 2.88 Å and 4 Ca at 3.51 Å [distorted icosahedron]", "Ag4": "2 Al at 2.67 Å, 7 Ag (5 at 2.81 to 2.93 and 2 at 3.34 to 3.36 Å) and 3 Ca (1 at 3.13, 1 at 3.19 and 1 at 3.23 Å)", "Ag5": "4 Al at 2.71 Å, 4 Ag (2 at 2.88, 1 at 2.93 and 1 at 2.99 Å) and 3 Ca (1 at 3.13, 1 at 3.19 and 1 at 3.26 Å)", "Al1": "6 Ag (4 at 2.71 and 2 at 2.82 Å), 2 Al at 2.72 Å and 4 Ca at 3.58 Å [distorted icosahedron]", "Al2": "7 Ag at 2.67 to 2.75 Å, 1 Al at 2.72 Å and 4 Ca (2 at 3.55 and 2 at 3.67 Å) [distorted icosahedron]"}, "lowest_mixture_of_other_formulas": [{"formula": "CaAg3Al2", "space_group": "Cmmm", "share_of_atoms": 0.5, "formation_energy_eV_per_atom": -0.275, "structure_is_by_analogy": true}, {"formula": "CaAg4Al", "space_group": "Cmmm", "share_of_atoms": 0.5, "formation_energy_eV_per_atom": -0.223, "structure_is_by_analogy": true}], "energy_above_that_mixture_meV_per_atom": 1}, "structure": {"cell": {"a": 5.643, "b": 4.513, "c": 9.342, "beta": 90.73}, "sites": [["Ca", "2m", 0.2378, 0, 0.7505], ["Ag", "1b", 0, 0.5, 0], ["Ag", "1e", 0.5, 0.5, 0], ["Ag", "1f", 0, 0.5, 0.5], ["Ag", "2m", 0.2532, 0, 0.0967], ["Ag", "2m", 0.2784, 0, 0.4105], ["Al", "1h", 0.5, 0.5, 0.5], ["Al", "2n", 0.2488, 0.5, 0.2498]], "relaxed_in": "r²SCAN", "before_relaxation": {"source": "a guess, made by putting other elements into another crystal's structure, and relaxing or resizing it with learned potentials", "space_group": "P2/m", "cell": {"a": 5.625, "b": 4.52, "c": 9.356, "beta": 90.76}, "sites": [["Ca", "2m", 0.2425, 0, 0.7515], ["Ag", "1b", 0, 0.5, 0], ["Ag", "1e", 0.5, 0.5, 0], ["Ag", "1f", 0, 0.5, 0.5], ["Ag", "2m", 0.2517, 0, 0.0961], ["Ag", "2m", 0.2726, 0, 0.4114], ["Al", "1h", 0.5, 0.5, 0.5], ["Al", "2n", 0.2497, 0.5, 0.2484]]}}, "notes_on_the_results": {"notes": ["The relaxed crystal is itself among the listed phases, one built by analogy with a form of Ca₂Cu₇Al₃.", "No lower state came from starting with parallel spins."]}, "run_times": {"relaxation_and_ground_state": ["The learned potential PET-MAD, first guess at the structure, which DFT may not use (12 atoms): 15 s on 4 vCPUs (AMD EPYC).", "r²SCAN single point, 2 runs (12 atoms): 17 s (128 k-points, light settings) and 21 s (48 k-points, spin-polarised) on 4 vCPUs (AMD EPYC).", "r²SCAN single point, 3 runs (12 atoms): from 5 s (128 k-points, spin-polarised, light settings) to 12 s (378 k-points) on 16 vCPUs (AMD EPYC), summing to 26 s.", "r²SCAN relaxation, 2 runs (12 atoms, 4 steps): 11 s (150 k-points) and 20 s (378 k-points) on 16 vCPUs (AMD EPYC).", "r²SCAN single point with band energies (12 atoms, 180 k-points, bands at 282 k-points): 13 s on 16 vCPUs (AMD EPYC).", "Together these used 22 vCPU-minutes."]}}